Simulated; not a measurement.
{"material": "amorphous Ge₅₅Ti₄₅ oxide", "family": "optical oxide films and glasses", "design": {"base": "Ge", "second": "Ti", "second_percent": 45, "third": null, "third_percent": 0, "fourth": null, "fourth_percent": 0}, "nominal_atomic_percent": {"Ge": 18.33, "O": 66.67, "Ti": 15.0}, "method": "One cell of this glass, which learned potentials quenched from the melt and DFT then relaxed. One cell's values scatter about the glass's. Springs kept the hot anions from pairing. So fast a quench leaves more disorder than a real glass has, and the composition may really crystallise or unmix. VASP then calculated the cells in r²SCAN+rVV10 at one k-point, without spin. A cell counts as relaxed if no force is over 0.15 eV/Å. A learned potential proposes how the ions follow a strain or a field, and directions in which it slides are pinned. That can leave one cell's modulus a fifth too high. The moduli are Voigt's averages, an upper bound. Neighbours are counted within 1.32 times the cation's usual distance to its three nearest anions, and their means are over the cations. The mean bond length averages each kind of bond's median. The formation energy is from the elements' crystals and molecules, whose runs had their own cutoff and k-meshes, with no correction. The electrons' responses are plain r²SCAN's. The spectrum is of independent electrons on a finer mesh, with the empty bands raised by HSE06's shift. Tauc's line is fitted where α is 30,000 to 200,000 per cm, and no gap is given where it ends well below the cells' lowest transitions. The index is at 633 nm, from ε∞ in a finite field, with that spectrum's dispersion.", "check_against_measurements": {"summary": "Against measurements on dense films and bulk glasses of oxides and oxynitrides, this method's mean error, and its root-mean-square error in a change, were: density 1% low and 5% (45 cases); Young's modulus 18% low and 21% (29 cases); index 1% high and 3% (34 cases); dielectric constant κ 3% low and 37% (76 cases); Tauc gap 13% low and 23% (31 cases, and 1 with no value). Over amorphous materials of all sorts, they were 1% high and 2% for 50 bond lengths, and 1% high and 13% for 53 coordination numbers. No formation energy or thermal conductivity was compared.", "properties": {"density": {"bar": "met", "least_change_taken_as_resolved": "12%"}, "Young's modulus": {"bar": "missed, with an error in a change of 21% (23% among films), against a bar of 11% and 64% for predicting no change", "least_change_taken_as_resolved": "26%"}, "refractive index": {"bar": "missed, with an error in a change of 4.1% among films, against a bar of 3.5% and 19% for predicting no change", "least_change_taken_as_resolved": "7%"}, "dielectric constant κ": {"bar": "missed, with an error in a change of 37% (45% among films), against a bar of 15% and 90% for predicting no change", "least_change_taken_as_resolved": "57%"}, "Tauc gap": {"bar": "missed, with an error in a change of 23%, against a bar of 9% and 39% for predicting no change", "least_change_taken_as_resolved": "26%"}, "mean bond length": {"bar": "missed, with an error in a change of 2.7% among films, against a bar of 2% and 22% for predicting no change", "least_change_taken_as_resolved": "4%"}, "mean coordination number": {"bar": "missed, with an error in a change of 13% (15% among films), against a bar of 10% and 69% for predicting no change", "least_change_taken_as_resolved": "17%"}}}, "atoms_in_the_cell": {"Ge": 18, "O": 66, "Ti": 15}, "density_g_per_cm3": 4.206, "youngs_modulus_gpa": 92.42, "mean_coordination": 4.818, "mean_bond_length_angstrom": 1.841, "formation_energy_ev_per_atom": -2.41, "static_dielectric_constant": 14.437, "refractive_index": 2.041, "tauc_gap_ev": 4.294, "bulk_modulus_gpa": 69.42, "shear_modulus_gpa": 36.155, "electronic_dielectric_constant": 3.991, "hse06_gap_between_levels_at_gamma_ev": 4.227, "failures": [], "structure_from_the_learned_potential": {"cubic_cell_side_angstrom": 10.734, "positions_angstrom": {"Ge": [[6.949, 3.655, 0.784], [0.916, 3.113, 5.984], [8.872, 10.633, 1.326], [2.891, 7.903, 10.487], [7.011, 8.495, 0.49], [6.357, 5.634, 6.151], [5.553, 2.783, 5.448], [0.403, 1.064, 3.627], [3.742, 8.937, 4.433], [3.874, 0.19, 6.435], [10.415, 6.153, 1.648], [9.343, 9.292, 7.821], [6.834, 3.482, 8.47], [5.686, 10.258, 2.448], [8.269, 6.163, 9.8], [9.821, 8.396, 5.038], [2.867, 1.265, 1.765], [3.883, 6.795, 2.404]], "O": [[4.917, 3.597, 8.469], [7.634, 7.904, 2.009], [1.817, 7.774, 7.359], [2.916, 2.737, 2.746], [5.777, 7.244, 6.392], [9.385, 6.541, 0.338], [0.348, 2.344, 7.682], [9.118, 0.277, 8.243], [10.209, 9.457, 1.379], [2.909, 3.686, 9.801], [8.241, 2.749, 1.581], [0.937, 4.364, 4.565], [4.802, 9.425, 6.7], [10.253, 8.345, 8.911], [0.269, 2.627, 2.829], [5.17, 3.614, 0.942], [3.547, 8.829, 9.102], [7.63, 5.741, 4.906], [0.252, 8.928, 3.853], [7.175, 5.146, 1.832], [3.454, 7.489, 5.348], [1.619, 6.872, 9.921], [4.304, 0.551, 2.545], [2.878, 5.479, 2.852], [7.524, 4.572, 10.034], [5.432, 6.701, 3.187], [10.126, 6.797, 5.708], [5.448, 9.432, 4.054], [5.148, 4.48, 5.556], [7.992, 9.833, 10.716], [2.513, 3.478, 6.636], [7.289, 0.268, 2.333], [5.478, 9.205, 1.034], [0.476, 4.589, 1.49], [4.295, 1.623, 5.559], [1.415, 1.886, 0.73], [8.059, 8.505, 4.747], [1.01, 0.199, 9.258], [9.513, 0.624, 3.025], [6.436, 2.408, 3.999], [3.13, 8.384, 2.865], [3.667, 1.105, 0.039], [7.822, 8.501, 7.507], [0.932, 1.505, 5.217], [10.134, 9.587, 6.288], [3.995, 6.9, 0.652], [3.371, 0.613, 8.048], [8.56, 2.812, 8.203], [9.662, 1.12, 0.246], [8.856, 1.628, 5.264], [9.504, 6.22, 3.153], [10.425, 3.281, 9.926], [2.809, 10.204, 5.212], [1.02, 7.236, 1.763], [7.063, 5.075, 7.639], [2.266, 9.403, 0.484], [6.465, 2.428, 9.945], [6.605, 2.49, 6.853], [3.795, 6.068, 7.918], [7.062, 10.708, 6.357], [9.454, 5.846, 8.534], [8.87, 3.753, 3.929], [10.085, 4.075, 6.319], [1.095, 5.021, 8.142], [6.956, 7.31, 9.928], [1.653, 0.181, 2.697]], "Ti": [[10.201, 4.124, 8.263], [2.751, 10.588, 9.589], [3.088, 4.384, 8.115], [7.254, 6.425, 3.009], [6.776, 8.931, 6.065], [1.743, 4.093, 2.931], [9.588, 5.199, 4.837], [10.585, 2.666, 0.967], [3.677, 7.695, 7.148], [0.985, 9.011, 2.157], [0.657, 6.944, 8.411], [10.402, 1.383, 9.107], [8.164, 1.335, 6.808], [8.172, 2.196, 3.512], [4.47, 2.822, 10.188]]}}, "structure_relaxed_by_dft": {"cubic_cell_side_angstrom": 10.675, "positions_angstrom": {"Ge": [[6.921, 3.629, 0.796], [0.928, 3.066, 5.98], [8.799, 10.533, 1.307], [2.922, 7.839, 10.421], [6.918, 8.446, 0.446], [6.307, 5.624, 6.129], [5.512, 2.786, 5.388], [0.398, 0.969, 3.647], [3.7, 8.88, 4.402], [3.817, 0.218, 6.376], [10.33, 6.137, 1.636], [9.275, 9.239, 7.788], [6.79, 3.462, 8.441], [5.636, 10.183, 2.424], [8.2, 6.139, 9.704], [9.792, 8.363, 4.992], [2.838, 1.255, 1.753], [3.879, 6.731, 2.399]], "O": [[4.875, 3.57, 8.445], [7.557, 7.894, 1.983], [1.821, 7.804, 7.332], [2.914, 2.734, 2.716], [5.722, 7.236, 6.336], [9.316, 6.521, 0.313], [0.37, 2.329, 7.669], [9.06, 0.292, 8.203], [10.139, 9.351, 1.332], [2.879, 3.708, 9.796], [8.244, 2.732, 1.569], [0.956, 4.328, 4.581], [4.772, 9.411, 6.652], [10.175, 8.282, 8.881], [0.278, 2.555, 2.843], [5.137, 3.593, 0.996], [3.582, 8.786, 9.048], [7.603, 5.706, 4.909], [0.279, 8.975, 3.835], [7.17, 5.12, 1.845], [3.398, 7.43, 5.319], [1.62, 6.832, 9.864], [4.267, 0.543, 2.546], [2.852, 5.44, 2.858], [7.493, 4.536, 9.986], [5.412, 6.653, 3.215], [10.122, 6.778, 5.701], [5.423, 9.362, 4.039], [5.091, 4.481, 5.52], [7.927, 9.764, 10.604], [2.535, 3.437, 6.626], [7.225, 0.272, 2.282], [5.386, 9.155, 0.99], [0.416, 4.546, 1.519], [4.261, 1.613, 5.454], [1.389, 1.856, 0.696], [8.025, 8.446, 4.694], [0.994, 0.118, 9.183], [9.445, 0.58, 3.006], [6.441, 2.433, 3.96], [3.122, 8.333, 2.82], [3.659, 1.092, 0.037], [7.742, 8.474, 7.46], [0.965, 1.452, 5.218], [10.088, 9.547, 6.265], [4.01, 6.808, 0.64], [3.339, 0.647, 7.998], [8.507, 2.801, 8.159], [9.609, 1.081, 0.241], [8.872, 1.655, 5.23], [9.457, 6.249, 3.163], [10.359, 3.258, 9.889], [2.75, 10.145, 5.17], [1.036, 7.176, 1.76], [6.987, 5.082, 7.637], [2.265, 9.337, 0.473], [6.417, 2.406, 9.925], [6.562, 2.493, 6.802], [3.802, 6.056, 7.9], [7.039, 0.005, 6.26], [9.396, 5.809, 8.453], [8.868, 3.774, 3.878], [10.018, 4.035, 6.293], [1.092, 5.01, 8.078], [6.852, 7.247, 9.84], [1.653, 0.148, 2.662]], "Ti": [[10.148, 4.093, 8.239], [2.745, 10.525, 9.53], [3.086, 4.376, 8.095], [7.235, 6.415, 3.009], [6.724, 8.902, 5.991], [1.715, 4.059, 2.935], [9.543, 5.182, 4.847], [10.498, 2.644, 0.996], [3.676, 7.678, 7.113], [0.995, 8.955, 2.097], [0.668, 6.917, 8.342], [10.362, 1.34, 9.092], [8.131, 1.345, 6.761], [8.179, 2.2, 3.494], [4.433, 2.823, 10.174]]}}, "run_times": ["melt and quench on the learned potential PET-MAD-S 1.6 (with VASP's single points, to correct its pressure), 6 runs (99 to 102 atoms): 5,640 to 11,117 s each on 4 vCPUs (AMD EPYC, Intel Xeon).", "r²SCAN+rVV10 relaxation in VASP, 6 runs (99 to 102 atoms): 729 to 2,348 s each on 16 vCPUs (AMD EPYC, Intel Xeon).", "r²SCAN response to a field in VASP, 4 runs (99 to 102 atoms): 1,176 to 3,836 s each on 16 vCPUs (AMD EPYC, Intel Xeon).", "r²SCAN+rVV10 force constants in VASP, 4 runs (99 to 102 atoms): 1,493 to 1,600 s each on 16 vCPUs (AMD EPYC, Intel Xeon).", "r²SCAN+rVV10 elastic constants in VASP, 6 runs (99 to 102 atoms): 2,243 to 5,336 s each on 16 vCPUs (AMD EPYC, Intel Xeon).", "HSE06 levels in VASP, 4 runs (99 to 102 atoms): 237 to 423 s each on 16 vCPUs (AMD EPYC, Intel Xeon).", "r²SCAN optical spectrum in VASP, 4 runs (99 to 102 atoms): 670 to 1,785 s each on 16 vCPUs (AMD EPYC, Intel Xeon)."]}